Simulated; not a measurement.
{"formula": "NaAcPdO3", "space_group": "Immm", "property": "relaxed structure and formation energy", "method": {"name": "r²SCAN", "program": "dft", "known_error": "On oxides and halides in our tests, it missed measured formation enthalpies by 0.07 eV per atom and volumes by 1% on average."}, "notes": ["A learned potential took the relaxation's first steps, and DFT finished it. No distortion of lower symmetry was looked for, except any that an order of spins or orbitals brings, so the crystal may be unstable against one.", "The values with spin–orbit coupling rest on a further run, with no atom moved. All the others leave it out.", "The hull is built from a list of measured and predicted phases of these elements, in the same method. Most of those were relaxed by a learned potential and then loosely by DFT, which in a few left the potential's cell as it was.", "In our tests the cohesive energies of 22 transition metals missed by 0.4 eV per atom on average, and a compound carries its elements' errors in proportion.", "A label such as O1 counts that element's sites, in the structure's order.", "The formation energy is relative to bcc Na, fcc Pd (ferromagnetic in r²SCAN, unlike the real metal; the moments lower that metal by about 10 meV per Pd atom), fcc Ac and O₂ molecules.", "Our list of phases has no other structure of this formula, so none was compared.", "Actinium has no stable isotope, so this crystal is radioactive."], "caution": "Some of these results are doubtful; see the notes after them.", "values": {"formation_energy_eV_per_atom": -2.118, "energy_above_hull_meV_per_atom": 34, "cohesive_energy_eV_per_atom": 4.99, "band_gap_eV": 0.47, "gap_is_direct": false, "least_direct_gap_eV": 0.91, "density_g_per_cm3": 7.98, "volume_Å3_per_atom": 14.02, "magnetic_order": "none", "formation_energy_with_spin_orbit_eV_per_atom": -2.116, "band_gap_with_spin_orbit_eV": 0.47, "least_direct_gap_with_spin_orbit_eV": 0.92, "dimensions_of_bonding": 3, "is_polar": false, "nearest_neighbours_Å": {"Pd–O": 2.04, "Na–O": 2.33, "Ac–O": 2.61}, "neighbours": {"Na": "6 O (2 at 2.33 and 4 at 2.65 Å, the nearest two 100° apart)", "Pd": "4 O (2 at 2.04 and 2 at 2.05 Å) [PdO₄ square]", "Ac": "8 O (2 at 2.61, 4 at 2.63 and 2 at 2.66 Å) [AcO₈ cube]", "O1": "2 Pd at 2.04 Å (169° apart), 2 Na at 2.33 Å and 2 Ac at 2.61 Å", "O2": "1 Pd at 2.05 Å, 3 Ac (2 at 2.63 and 1 at 2.66 Å) and 2 Na at 2.65 Å"}, "shortest_distances_of_other_pairs_Å": {"Na–Pd": 2.98, "Na–Na": 2.99, "Pd–Pd": 3.19, "Na–Ac": 3.34, "Pd–Ac": 3.4}, "lowest_mixture_of_other_formulas": [{"formula": "Na2PdO2", "space_group": "Immm", "share_of_atoms": 0.417, "formation_energy_eV_per_atom": -1.236, "structure_is_by_analogy": true}, {"formula": "Ac4PdO7", "space_group": "C2/m", "share_of_atoms": 0.333, "formation_energy_eV_per_atom": -3.139, "structure_is_from": "Alexandria"}, {"formula": "Ac2Pd2O5", "space_group": "P4_2/m", "share_of_atoms": 0.25, "formation_energy_eV_per_atom": -2.362, "structure_is_by_analogy": true}], "energy_above_that_mixture_meV_per_atom": 34}, "structure": {"cell": {"a": 4.068, "b": 6.54, "c": 12.645}, "sites": [["Na", "4i", 0, 0, 0.3819], ["Pd", "4g", 0, 0.2561, 0], ["Ac", "4j", 0.5, 0, 0.1702], ["O", "4h", 0, 0.273, 0.5], ["O", "8l", 0, 0.2547, 0.1621]], "relaxed_in": "r²SCAN", "before_relaxation": {"source": "a calculated one from the Alexandria database", "space_group": "C2/m", "cell": {"a": 13.752, "b": 4.04, "c": 7.038, "beta": 107.75}, "sites": [["Na", "4i", 0.1404, 0, 0.0742], ["Pd", "4i", 0.4966, 0, 0.7622], ["Ac", "4i", 0.1521, 0, 0.6022], ["O", "4i", 0.0057, 0, 0.2801], ["O", "4i", 0.337, 0, 0.6524], ["O", "4i", 0.3446, 0, 0.1717]]}}, "notes_on_the_results": {"notes": ["With a gap as narrow as this crystal's, r²SCAN can put the wrong valley lowest, as it does in Ge.", "The crystal's relaxation moved far from the starting structure.", "The crystal's relaxation began in space group C2/m with 12 atoms in the primitive cell, and ended within 0.03 Å of the higher symmetry of space group Immm.", "Through its 6 O, Na shares faces with 2 Ac, edges with 3 Na, 4 Pd and 2 Ac, and corners with 6 Ac. Through its 4 O, Pd shares edges with 4 Na and 4 Ac, and corners with 2 Pd (Pd–O–Pd 169°) and 2 Ac. Through its 8 O, Ac shares faces with 2 Na, edges with 2 Na, 4 Pd and 7 Ac, and corners with 6 Na and 2 Pd.", "No moments survive from a start with parallel spins.", "The band gap is indirect, from a point near k = (0.35, 0, 0.38) to Γ. The least direct gap lies at Γ. Here k is in the reciprocal axes of the conventional cell.", "In r²SCAN, a gap as narrow as this crystal's is often half the real one, or less."]}, "run_times": {"relaxation_and_ground_state": ["The learned potential PET-MAD, first guess at the structure, which DFT may not use (12 atoms): 14 s on 4 vCPUs (Intel Xeon).", "r²SCAN single point, 3 runs (12 atoms): from 21 s (64 k-points) to 65 s (288 k-points) on 4 vCPUs (Intel Xeon), summing to 2.3 min.", "r²SCAN relaxation, 3 runs (12 atoms): from 29 s (243 k-points, 2 steps) to 2.0 min (120 k-points, 18 steps) on 16 vCPUs (Intel Xeon), summing to 3.1 min.", "r²SCAN single point with band energies (12 atoms, 128 k-points, bands at 137 k-points): 19 s on 16 vCPUs (Intel Xeon).", "r²SCAN single point with band energies (12 atoms, 128 k-points, bands at 18 k-points): 28 s on 4 vCPUs (Intel Xeon).", "r²SCAN+SOC single point with band energies (12 atoms, 64 k-points, bands at 10 k-points): 20 s on 16 vCPUs (AMD EPYC).", "Together these used 73 vCPU-minutes."]}}